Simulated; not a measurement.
{"formula": "CaGd2O4", "space_group": "Cmcm", "property": "effective masses", "method": {"name": "r²SCAN without spin–orbit coupling or phonons, as the bare bands' conductivity masses, averaged over each edge's carriers at 300 K", "program": "The DFT code and BoltzTraP2 26.3.1", "known_error": "We have no test on magnets, whose masses depend strongly on the functional."}, "notes": ["A carrier's mass is the harmonic mean over directions.", "The distance to the next band is the least at one k-point, among the states within 0.1 eV of the edge.", "Spin–orbit coupling on its heavy atoms can change the masses markedly.", "The moments are held in their order, which a real crystal may have lost at 300 K. Another order, even of nearly the same energy, can halve or double a heavy mass.", "Coordinates of k are in the reciprocal axes of the conventional cell.", "The remaining notes are on the crystal's structure and ground state.", "The gap in r²SCAN is typically 20 to 30% too narrow, by our tests.", "r²SCAN can choose the wrong magnetic order, or give one to a crystal that really has none."], "caution": "The crystal's structure or ground state is in some doubt; see the notes after the results.", "values": {"electron_mass_mₑ": 0.88, "electron_masses_by_direction_mₑ": {"along a": 0.55, "along b": 0.94, "along c": 1.9}, "electron_density_of_states_mass_mₑ": 0.99, "effective_density_of_conduction_states_at_300_K_per_cm3": 2.5e+19, "conduction_bottom_at": "zone-boundary point k = (0, 1, 0)", "distance_to_the_next_conduction_band_of_its_spin_eV": 0.14, "hole_mass_mₑ": 2.2, "hole_masses_by_direction_mₑ": {"along c": 0.85, "along a": 10, "along b": 14}, "hole_density_of_states_mass_mₑ": 6.7, "effective_density_of_valence_states_at_300_K_per_cm3": 4.4e+20, "valence_top_at": "Γ", "distance_to_the_next_valence_band_of_its_spin_eV": 0.01}, "structure": {"cell": {"a": 3.344, "b": 11.167, "c": 11.009}, "sites": [["Ca", "4c", 0, 0.1125, 0.25], ["Gd", "8f", 0, 0.368, 0.0753], ["O", "4a", 0, 0, 0], ["O", "4c", 0, 0.4711, 0.25], ["O", "8f", 0, 0.268, 0.6144]], "relaxed_in": "r²SCAN", "starting_structure": "a calculated one from the Materials Project"}, "ground_state": {"method": "r²SCAN", "program": "dft", "energy_above_hull_meV_per_atom": 92, "magnetic_order": "antiferromagnetic"}, "notes_on_the_results": {"notes": ["The remaining notes are on the crystal's structure and ground state.", "Another structure of this formula, one from the Materials Project in space group Pnma, lies 17 meV per atom below the crystal.", "In rougher runs, whose k-points may differ, another magnetic order lies only 1.5 meV per Gd above the one that is given, and has a gap in r²SCAN that is about 0.3 eV narrower."]}, "run_times": {"this_property": ["r²SCAN single point with band energies, 7 runs (14 atoms, 192 k-points, spin-polarised): from 16 s (bands at 4 k-points) to 77 s (bands at 320 k-points) on 16 vCPUs (AMD EPYC), summing to 5.1 min.", "BoltzTraP2, band interpolation and Boltzmann transport (14 atoms, 16 bands, 568 irreducible k-points): 27 s on 4 vCPUs (AMD EPYC).", "Together these used 83 vCPU-minutes."]}}